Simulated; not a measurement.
{"formula": "Cu5Ga6", "space_group": "Immm", "property": "electric field gradients and quadrupole couplings", "method": {"name": "r²SCAN", "program": "dft", "known_error": "In our tests on 74 crystals, 83 quadrupole couplings of various elements lay typically 10% from the measured ones, and within 25% four times in five, though small ones can be far off."}, "caution": "Some of these results are doubtful; see the notes after them.", "values": {"sites": null}, "structure": {"cell": {"a": 4.2, "b": 5.776, "c": 12.753}, "sites": [["Cu", "2a", 0, 0, 0], ["Cu", "4i", 0, 0, 0.3237], ["Cu", "4j", 0.5, 0, 0.164], ["Ga", "4h", 0, 0.2276, 0.5], ["Ga", "8l", 0, 0.2625, 0.1577]], "relaxed_in": "r²SCAN", "starting_structure": "a calculated one from the Alexandria database"}, "ground_state": {"method": "r²SCAN", "program": "dft", "energy_above_hull_meV_per_atom": 112, "magnetic_order": "none"}, "notes_on_the_results": {"notes": ["The gradients are for atoms at rest. Vzz is the tensor's principal value of largest size, in 10²¹ V/m², and η its asymmetry. C_Q is the size of eQVzz/h, for ⁶³Cu, which has spin 3/2 and Q = −220 mb (Stone, IAEA, INDC(NDS)-0833, 2021). A site's number counts its element's sites in the structure's order. None is given as a value, since a gradient at Cu didn't settle.", "At Cu1, Vzz = −1.30 along b and η = 0.09, so ⁶³Cu has C_Q = 6.91 MHz and its NQR line at 3.46 MHz.", "At Cu2, Vzz = −0.61 along a and η = 0.82, so ⁶³Cu has C_Q = 3.26 MHz and its NQR line at 1.80 MHz. A coarser mesh of k-points changes it by 21%.", "The gradient at Cu3 didn't settle, since its Vzz of about −0.15 changes by 0.08 on a coarser mesh of k-points.", "By Löwdin's projections, Cu1's d orbitals hold 9.69 electrons, and dxy + dx²−y² − (dxz + dyz)/2 − dz² is +0.02, with z along the axis of Vzz; Cu2's d orbitals hold 9.70 electrons, and dxy + dx²−y² − (dxz + dyz)/2 − dz² is +0.01, with z along the axis of Vzz. These counts move charge from anions to cations, so they compare only between sites with like neighbours, and to about 0.03 electron. A positive imbalance makes Vzz more positive, but uneven p orbitals, which aren't counted, often outweigh it.", "Vzz at other sites: Ga1 +3.15, Ga2 +3.10.", "At another element's site that isn't called unsure, a coarser mesh of k-points may change the gradient by up to a quarter, or by 0.04 × 10²¹ V/m² where it is small."]}, "run_times": {"this_property": ["r²SCAN single point with electric field gradients (11 atoms, 1,125 k-points): 16 s on 16 vCPUs (Intel Xeon).", "r²SCAN single point with electric field gradients (11 atoms, 576 k-points): 57 s on 4 vCPUs (Intel Xeon).", "r²SCAN single point (11 atoms, 560 k-points): 58 s on 4 vCPUs (Intel Xeon).", "Together these used 12 vCPU-minutes."]}}